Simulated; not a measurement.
{"formula": "MnAu3Al2", "space_group": "Cmmm", "property": "plasma frequency and Fermi velocity", "method": {"name": "r²SCAN", "program": "The DFT code and BoltzTraP2 26.3.1", "known_error": "In our tests on 28 metals, its plasma frequencies missed the measured ones by 13% in the median and were mostly too high, most of all in the magnets Fe and FeSn, at 1.7 and 2.6 times the measured."}, "notes": ["BoltzTraP2 interpolated the bands from 1650 irreducible k-points. The sums over the Fermi surface are at 300 K, without spin–orbit coupling. The plasma frequency is Drude's, unscreened. All electrons are taken to have one mean free path λ, which isn't calculated. Correlations that make electrons heavier are left out.", "These are the figures of the magnetic order that is given, and can change much with that order.", "The remaining notes are on the crystal's structure and ground state.", "r²SCAN can give a metal moments that are too large, or that the real one lacks, and can choose the wrong order."], "values": {"plasma_frequency_eV": 4.91, "rms_fermi_velocity_1e5_m_per_s": 7.16, "resistivity_times_mean_free_path_1e-16_ohm_m2": 16.2, "lowest_plasma_frequency_eV": 4.02, "highest_plasma_frequency_eV": 6.29, "resistivity_times_mean_free_path_along_best_axis_1e-16_ohm_m2": 10.6, "resistivity_times_mean_free_path_along_worst_axis_1e-16_ohm_m2": 23.7}, "structure": {"cell": {"a": 4.345, "b": 13.069, "c": 6.821}, "sites": [["Mn", "4i", 0, 0.172, 0], ["Au", "4k", 0, 0, 0.2381], ["Au", "8n", 0, 0.3341, 0.2673], ["Al", "2b", 0.5, 0, 0], ["Al", "2c", 0.5, 0, 0.5], ["Al", "4j", 0, 0.161, 0.5]], "relaxed_in": "r²SCAN", "starting_structure": "a calculated one from the Alexandria database"}, "ground_state": {"method": "r²SCAN", "program": "dft", "energy_above_hull_meV_per_atom": 68, "magnetic_order": "antiferromagnetic"}, "notes_on_the_results": {"notes": ["The plasma frequency is 6.29 eV along a, 4.05 along b and 4.02 along c, with a root mean square of 4.91. On their own k-mesh, these sums have 0.29 states per eV and atom at the Fermi level.", "The resistivity times λ is 10.6 × 10⁻¹⁶ Ω m² along a, 20.8 along c and 23.7 along b, with a harmonic mean of 16.2."]}, "run_times": {"this_property": ["r²SCAN single point with band energies, 20 runs (24 atoms, 240 k-points, spin-polarised): from 63 s (bands at 48 k-points) to 3.3 min (bands at 264 k-points) on 16 vCPUs, summing to 39 min.", "BoltzTraP2, band interpolation and Boltzmann transport, 5 runs (24 atoms): from 10 s (20 bands, 112 irreducible k-points) to 33 s (22 bands, 1,650 irreducible k-points) on 4 vCPUs, summing to 95 s.", "Together these used 10 vCPU-hours."]}}